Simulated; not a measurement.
{"formula": "Cs3La(AsO4)2", "space_group": "P-3m1", "property": "relaxed structure and formation energy", "method": {"name": "r²SCAN", "program": "dft", "known_error": "On oxides and halides in our tests, it missed measured formation enthalpies by 0.07 eV per atom and volumes by 1% on average. Its competing phases and elements may have used any of our builds. Put on one zero, their energies agreed within 0.13 meV per atom in nine of ten, but about one magnetic run in fifty ended in another state."}, "notes": ["A learned potential took the relaxation's first steps, and DFT finished it. No distortion of lower symmetry was looked for, except any that an order of spins or orbitals brings, so the crystal may be unstable against one.", "The hull is built from a list of measured and predicted phases of these elements, in the same method. Most of those were relaxed by a learned potential and then loosely by DFT, which in a few left the potential's cell as it was.", "A label such as Cs1 counts that element's sites, in the structure's order.", "Our list of phases has no other structure of this formula, so none was compared.", "The gap in r²SCAN is typically 20 to 30% too narrow, by our tests."], "values": {"formation_energy_eV_per_atom": -2.196, "energy_above_hull_meV_per_atom": 0, "cohesive_energy_eV_per_atom": 4.66, "band_gap_eV": 4.87, "gap_is_direct": true, "least_direct_gap_eV": 4.87, "density_g_per_cm3": 4.79, "volume_Å3_per_atom": 20.2, "magnetic_order": "none", "dimensions_of_bonding": 3, "is_polar": false, "nearest_neighbours_Å": {"As–O": 1.66, "La–O": 2.4, "Cs–O": 2.86}, "neighbours": {"Cs1": "12 O (6 at 3.51 and 6 at 3.62 Å)", "Cs2": "7 O (1 at 2.86 and 6 at 3.17 Å) [6 more O at 3.82 to 3.88 Å]", "La": "6 O at 2.40 Å [LaO₆ octahedron]", "As": "4 O (1 at 1.66 and 3 at 1.71 Å) [AsO₄ tetrahedron]", "O1": "1 As at 1.66 Å and 4 Cs (1 at 2.86 and 3 at 3.62 Å)", "O2": "1 As at 1.71 Å, 1 La at 2.40 Å and 3 Cs (2 at 3.17 and 1 at 3.51 Å)"}, "lowest_mixture_of_other_formulas": [{"formula": "Cs3AsO4", "space_group": "Pnma", "share_of_atoms": 0.571, "formation_energy_eV_per_atom": -1.858, "structure_is_from": "the Materials Project"}, {"formula": "LaAsO4", "space_group": "P2_1/c", "share_of_atoms": 0.429, "formation_energy_eV_per_atom": -2.608, "structure_is_from": "the Materials Project"}], "energy_above_that_mixture_meV_per_atom": -17}, "structure": {"cell": {"a": 6.167, "c": 8.587}, "sites": [["Cs", "1a", 0, 0, 0], ["Cs", "2d", "1/3", "2/3", 0.2559], ["La", "1b", 0, 0, 0.5], ["As", "2d", "1/3", "2/3", 0.7298], ["O", "2d", "1/3", "2/3", 0.9233], ["O", "6i", 0.1837, 0.8163, 0.6604]], "relaxed_in": "r²SCAN", "before_relaxation": {"source": "a calculated one from the Alexandria database", "space_group": "P-3m1", "cell": {"a": 6.223, "c": 8.754}, "sites": [["Cs", "1a", 0, 0, 0], ["Cs", "2d", "1/3", "2/3", 0.251], ["La", "1b", 0, 0, 0.5], ["As", "2d", "1/3", "2/3", 0.7275], ["O", "2d", "1/3", "2/3", 0.9211], ["O", "6i", 0.1819, 0.8181, 0.6589]]}}, "notes_on_the_results": {"notes": ["Through its 6 O, La shares corners with 6 As. Through its 4 O, As shares corners with 3 La. That count leaves out Cs.", "The formation energy is relative to bcc Cs, double hcp La, black As (not its usual form) and O₂ molecules.", "The relaxed crystal is itself among the listed phases, one from Alexandria.", "No moments survive from a start with parallel spins.", "The band gap is direct, at Γ. The valence bands are as high at A, to within 0.01 eV."]}, "run_times": {"relaxation_and_ground_state": ["The learned potential PET-MAD, first guess at the structure, which DFT may not use (14 atoms): 13 s on 4 vCPUs (Intel Xeon).", "r²SCAN single point, 2 runs (14 atoms): 9 s (36 k-points, spin-polarised) and 22 s (144 k-points) on 4 vCPUs.", "r²SCAN relaxation (14 atoms, 36 k-points, 7 steps): 15 s on 4 vCPUs (Intel Xeon).", "r²SCAN single point with band energies, 2 runs (14 atoms, 36 k-points): 11 s (bands at 29 k-points) and 27 s (bands at 46 k-points) on 4 vCPUs.", "Together these used 6.5 vCPU-minutes."]}}